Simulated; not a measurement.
{"formula": "Y5Ir4Ag", "space_group": "P4/mmm", "property": "magnetic ground state among collinear orders", "method": {"name": "r²SCAN", "program": "dft", "known_error": "On metals with no moment on V to Ni or in an f shell in our tests, it told rightly whether a magnet has a net moment or is an antiferromagnet in 4 of 7, gave moments to 7 of 18 that have no magnetic order, and made weak magnets' moments several times too large. Its competing phases and elements may have used any of our builds. Put on one zero, their energies agreed within 0.13 meV per atom in nine of ten, but about one magnetic run in fifty ended in another state."}, "notes": ["The moments are spins alone, and a site's is that within a sphere whose radius is about 0.4 of its atom's shortest bond.", "A label such as Ir1 counts that element's sites, in the structure's order.", "The values with spin–orbit coupling rest on a further run, with no atom moved and the spins started along c. All the others leave it out."], "caution": "Some of these results are doubtful; see the notes after them.", "structure": {"cell": {"a": 3.415, "c": 17.773}, "sites": [["Y", "1a", 0, 0, 0], ["Y", "2g", 0, 0, 0.1927], ["Y", "2g", 0, 0, 0.3853], ["Ir", "2h", 0.5, 0.5, 0.097], ["Ir", "2h", 0.5, 0.5, 0.2926], ["Ag", "1d", 0.5, 0.5, 0.5]], "relaxed_in": "r²SCAN", "starting_structure": "a calculated one from the Alexandria database"}, "values": {"magnetic_order": "antiferromagnetic", "kind_of_order_is_decided_in_this_method": false, "net_moment_μB_per_formula_unit": 0.0, "site_moments_μB": {"Ir1": [0.22, -0.22], "Ir2": [0.22, -0.22]}, "with_spin_orbit": {"sizes_of_spin_moments_μB": {"Ir": 0.22}}, "without_it_on_the_same_k_points": {"sizes_of_spin_moments_μB": {"Ir": 0.25}}, "list_of_orders": [{"order": "the ground state's order (spins opposed in none of the Ir1–Ir1 pairs at 3.42 Å, all at 3.45 Å, all of the Ir1–Ir2 pairs at 3.47 Å and all of the Ir2–Ir2 pairs at 7.35 Å)", "energy_meV_per_magnetic_atom": -3.1}, {"order": "spins opposed in none of the Ir1–Ir1 pairs at 3.42 Å, none at 3.45 Å, all of the Ir1–Ir2 pairs at 3.47 Å and none of the Ir2–Ir2 pairs at 7.35 Å", "energy_meV_per_magnetic_atom": -1.9}, {"order": "spins opposed in none of the Ir1–Ir1 pairs at 3.42 Å, all at 3.45 Å, half of the Ir1–Ir2 pairs at 3.47 Å and none of the Ir2–Ir2 pairs at 7.35 Å", "energy_meV_per_magnetic_atom": -1.7}, {"order": "parallel spins", "energy_meV_per_magnetic_atom": 0}]}, "ground_state": {"method": "r²SCAN", "program": "dft", "energy_above_hull_meV_per_atom": 6}, "notes_on_the_results": {"notes": ["By their coarse meshes of k-points, the list's energies can be several meV off.", "The magnetic order is undecided, since the lowest states are too close to rank with confidence. One of them has a net moment of 0.4 μB per formula unit, and the values are for another. Spins are parallel out to 3.42 Å, and opposed in all of the Ir1–Ir1 pairs at 3.45 Å and in all of the Ir1–Ir2 pairs at 3.48 Å. The spins form alternating (001) layers, 3.5 to 7.4 Å apart. DFT often gives a metal weak moments that the real one lacks, so this one's may not be real.", "This is the lowest state found from 28 collinear starts. The list's distances and energies, per Ir, are from rougher runs with fewer k-points, on the structure relaxed from parallel spins. With the two compared states relaxed and with the full k-points, this state lies 3.2 meV per Ir below parallel spins. The list leaves out further states, from −1.7 up."]}}